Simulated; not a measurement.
{"material": "Ce(001) on VN(001) (rock salt structure)", "family": "metal films on ceramics with which they would react", "design": {"metal": "Ce(001)", "substrate": "VN(001)"}, "interface": "Ce(001) on VN(001) (rock salt structure)", "metal_structure": "fcc", "model": "A clean film on a clean face, at 0 K. It is strained to a common cell with at least six of its atoms to a layer, and never to a smaller one or a multiple of that, even where the two lattices match, so it usually meets the face at many different sites. The work of adhesion is the work to part them, or twice the metal's surface energy if that is less. The contact angle follows from it by the Young–Dupré equation.", "method": "r²SCAN+rVV10 with PAW at 450 eV, in the DFT code. The learned potential PET-MAD searched for the face's reconstruction and the film's placing, and DFT relaxed the lowest that it found, with the ceramic's lower half held and the film's outer layers rigid. There is no dipole correction. Each material's crystal and surface energy, and an insulator's band edges, were calculated once beforehand, and aren't among this design's timed runs.", "check_against_measurements": {"summary": "This method failed its check. On 45 pairs that would react, changes in the work of adhesion were 1.3 J/m² from those of liquid drops, mostly read at second hand, where 0.45 was allowed and predicting none gives 0.94. Under half of the large changes had the right sign. The drops' works were divided by 0.78, for temperature. A real drop lies on the products of its reaction, while this film lies on the unreacted crystal. The angle was not scored, and the height and any barrier are unchecked.", "properties": {}}, "caution": "Some of these results are doubtful; see the notes after them.", "work_of_adhesion_J_per_m2": 2.65, "work_to_part_J_per_m2": 2.65, "work_to_part_before_sides_relax_J_per_m2": 2.93, "work_to_part_by_PET_MAD_J_per_m2": 2.26, "given_back_as_sides_relax_J_per_m2": {"film": 0.2, "ceramic": 0.08}, "contact_angle_degrees": 36, "metal_surface_energy_J_per_m2": 1.46, "ceramic_surface_energy_mean_of_both_faces_J_per_m2": 1.33, "first_layer_above_highest_ceramic_atom_angstrom": 2.28, "first_layer_to_nearest_ceramic_atom": {"Ce–V": {"least_angstrom": 3.03, "mean_angstrom": 3.12, "film_atoms": 9, "film_atoms_near_the_least": 9, "near_means_within_angstrom": 0.35}, "Ce–N": {"least_angstrom": 2.36, "mean_angstrom": 2.43, "film_atoms": 9, "film_atoms_near_the_least": 9, "near_means_within_angstrom": 0.35}}, "in_the_top_angstrom_of_a_cell_of_the_bare_face": "1 N and 1 V", "area_angstrom2": 92.1, "film_principal_strains": [0.0297, -0.0687], "angle_as_laid_between_film_shortest_in_plane_bond_and_face_shortest_repeat_degrees": 16.7, "k_mesh": [3, 3, 1], "structure_relaxed_by_PET_MAD": {"cell_angstrom": [[2.894, 8.682, 0.0], [-8.682, 5.788, 0.0], [0.0, 0.0, 27.124]], "elements": ["V", "V", "V", "V", "V", "V", "V", "V", "V", "V", "V", "N", "N", "N", "N", "N", "N", "N", "N", "N", "N", "N", "V", "V", "V", "V", "V", "V", "V", "V", "V", "V", "V", "N", "N", "N", "N", "N", "N", "N", "N", "N", "N", "N", "V", "V", "V", "V", "V", "V", "V", "V", "V", "V", "V", "N", "N", "N", "N", "N", "N", "N", "N", "N", "N", "N", "V", "V", "V", "V", "V", "V", "V", "V", "V", "V", "V", "N", "N", "N", "N", "N", "N", "N", "N", "N", "N", "N", "Ce", "Ce", "Ce", "Ce", "Ce", "Ce", "Ce", "Ce", "Ce", "Ce", "Ce", "Ce", "Ce", "Ce", "Ce", "Ce", "Ce", "Ce", "Ce", "Ce", "Ce", "Ce", "Ce", "Ce", "Ce", "Ce", "Ce", "Ce", "Ce", "Ce", "Ce", "Ce", "Ce", "Ce", "Ce", "Ce"], "positions_angstrom": [[-4.327, 7.233, 5.735], [-4.327, 10.127, 5.735], [-4.327, 13.021, 5.735], [-1.433, 4.339, 5.735], [-1.433, 7.233, 5.735], [-1.433, 10.127, 5.735], [-4.327, 4.339, 5.735], [-7.221, 7.233, 5.735], [-7.221, 10.127, 5.735], [1.461, 7.233, 5.735], [-1.433, 1.445, 5.735], [-5.777, 8.681, 5.5], [-5.777, 11.575, 5.5], [-8.671, 5.787, 5.5], [-2.883, 5.787, 5.5], [-2.883, 8.681, 5.5], [-2.883, 11.575, 5.5], [-5.777, 5.787, 5.5], [0.011, 2.893, 5.5], [0.011, 5.787, 5.5], [0.011, 8.681, 5.5], [-2.883, 2.893, 5.5], [-5.788, 5.788, 7.63], [-5.788, 8.682, 7.63], [-5.788, 11.576, 7.63], [-2.894, 2.894, 7.63], [-2.894, 5.788, 7.63], [-2.894, 8.682, 7.63], [-2.894, 11.576, 7.63], [0.0, 0.0, 7.63], [0.0, 2.894, 7.63], [0.0, 5.788, 7.63], [0.0, 8.682, 7.63], [-4.341, 7.235, 7.63], [-4.341, 10.129, 7.63], [-4.341, 13.023, 7.63], [-1.447, 4.341, 7.63], [-1.447, 7.235, 7.63], [-1.447, 10.129, 7.63], [-4.341, 4.341, 7.63], [-7.235, 7.235, 7.63], [1.447, 4.341, 7.63], [1.447, 7.235, 7.63], [-1.447, 1.447, 7.63], [-4.391, 7.214, 9.901], [-4.328, 10.192, 9.93], [-4.396, 12.951, 9.946], [-1.403, 4.311, 9.879], [-1.443, 7.299, 9.911], [-1.445, 10.075, 9.921], [-4.34, 4.4, 9.874], [-7.164, 7.222, 9.909], [1.371, 4.367, 9.913], [1.51, 7.255, 9.965], [-1.47, 1.475, 9.932], [-5.789, 8.714, 9.696], [-5.818, 11.554, 9.719], [0.013, 0.012, 9.727], [-2.869, 5.8, 9.663], [-2.93, 8.687, 9.697], [-2.868, 11.583, 9.716], [-5.82, 5.749, 9.686], [0.022, 2.861, 9.69], [-0.004, 5.829, 9.702], [0.036, 8.68, 9.714], [-2.916, 2.899, 9.693], [-5.756, 5.808, 11.674], [-5.765, 8.609, 11.671], [-5.788, 11.576, 11.737], [-2.788, 2.898, 11.67], [-2.862, 5.801, 11.614], [-2.929, 8.603, 11.682], [-2.958, 11.518, 11.72], [-8.644, 5.777, 11.732], [-0.013, 2.953, 11.676], [-0.121, 5.75, 11.688], [-0.013, 8.735, 11.715], [-4.329, 7.194, 12.067], [-4.37, 10.077, 11.941], [-4.322, 13.009, 11.958], [-1.473, 4.344, 12.024], [-1.459, 7.244, 11.959], [-1.453, 10.134, 11.92], [-4.311, 4.34, 11.846], [-7.221, 7.24, 11.916], [-7.256, 10.135, 11.906], [1.416, 7.236, 11.937], [-1.402, 1.455, 11.959], [-1.494, 10.232, 14.344], [-1.211, 13.233, 14.157], [-4.275, 12.941, 14.429], [-7.452, 13.162, 14.365], [0.883, 15.624, 14.354], [-3.705, 15.85, 14.329], [-6.991, 16.389, 14.378], [-4.411, 9.488, 14.35], [-4.739, 18.89, 14.335], [-0.438, 6.783, 16.582], [0.581, 9.704, 16.72], [-2.629, 10.602, 16.773], [-5.974, 11.539, 16.911], [1.06, 12.696, 16.776], [-1.599, 13.47, 16.76], [-5.103, 14.396, 16.668], [-0.77, 16.434, 16.355], [-4.211, 17.399, 16.612], [-1.702, 8.714, 19.313], [-0.738, 11.608, 19.313], [-3.953, 12.573, 19.313], [-7.169, 13.538, 19.313], [0.227, 14.502, 19.313], [-2.989, 15.467, 19.313], [-6.204, 16.432, 19.313], [-4.918, 9.679, 19.313], [-5.239, 19.326, 19.313], [-0.577, 6.785, 21.624], [0.388, 9.679, 21.624], [-2.828, 10.644, 21.624], [-6.043, 11.608, 21.624], [1.352, 12.573, 21.624], [-1.863, 13.538, 21.624], [-5.079, 14.502, 21.624], [-0.898, 16.432, 21.624], [-4.114, 17.396, 21.624]]}, "structure_relaxed_by_DFT": {"cell_angstrom": [[2.894, 8.682, 0.0], [-8.682, 5.788, 0.0], [0.0, 0.0, 27.124]], "elements": ["V", "V", "V", "V", "V", "V", "V", "V", "V", "V", "V", "N", "N", "N", "N", "N", "N", "N", "N", "N", "N", "N", "V", "V", "V", "V", "V", "V", "V", "V", "V", "V", "V", "N", "N", "N", "N", "N", "N", "N", "N", "N", "N", "N", "V", "V", "V", "V", "V", "V", "V", "V", "V", "V", "V", "N", "N", "N", "N", "N", "N", "N", "N", "N", "N", "N", "V", "V", "V", "V", "V", "V", "V", "V", "V", "V", "V", "N", "N", "N", "N", "N", "N", "N", "N", "N", "N", "N", "Ce", "Ce", "Ce", "Ce", "Ce", "Ce", "Ce", "Ce", "Ce", "Ce", "Ce", "Ce", "Ce", "Ce", "Ce", "Ce", "Ce", "Ce", "Ce", "Ce", "Ce", "Ce", "Ce", "Ce", "Ce", "Ce", "Ce", "Ce", "Ce", "Ce", "Ce", "Ce", "Ce", "Ce", "Ce", "Ce"], "positions_angstrom": [[-4.327, 7.233, 5.735], [-4.327, 10.127, 5.735], [-4.327, 13.021, 5.735], [-1.433, 4.339, 5.735], [-1.433, 7.233, 5.735], [-1.433, 10.127, 5.735], [-4.327, 4.339, 5.735], [-7.221, 7.233, 5.735], [-7.221, 10.127, 5.735], [1.461, 7.233, 5.735], [-1.433, 1.445, 5.735], [-5.777, 8.681, 5.5], [-5.777, 11.575, 5.5], [-8.671, 5.787, 5.5], [-2.883, 5.787, 5.5], [-2.883, 8.681, 5.5], [-2.883, 11.575, 5.5], [-5.777, 5.787, 5.5], [0.011, 2.893, 5.5], [0.011, 5.787, 5.5], [0.011, 8.681, 5.5], [-2.883, 2.893, 5.5], [-5.788, 5.788, 7.63], [-5.788, 8.682, 7.63], [-5.788, 11.576, 7.63], [-2.894, 2.894, 7.63], [-2.894, 5.788, 7.63], [-2.894, 8.682, 7.63], [-2.894, 11.576, 7.63], [0.0, 0.0, 7.63], [0.0, 2.894, 7.63], [0.0, 5.788, 7.63], [0.0, 8.682, 7.63], [-4.341, 7.235, 7.63], [-4.341, 10.129, 7.63], [-4.341, 13.023, 7.63], [-1.447, 4.341, 7.63], [-1.447, 7.235, 7.63], [-1.447, 10.129, 7.63], [-4.341, 4.341, 7.63], [-7.235, 7.235, 7.63], [1.447, 4.341, 7.63], [1.447, 7.235, 7.63], [-1.447, 1.447, 7.63], [-4.361, 7.186, 9.804], [-4.334, 10.162, 9.843], [-4.349, 13.005, 9.823], [-1.444, 4.278, 9.802], [-1.411, 7.335, 9.798], [-1.465, 10.05, 9.8], [-4.324, 4.386, 9.788], [-7.252, 7.224, 9.816], [1.457, 4.412, 9.825], [1.448, 7.202, 9.831], [-1.408, 1.523, 9.827], [-5.791, 8.688, 9.701], [-5.773, 11.59, 9.703], [-0.014, -0.004, 9.709], [-2.84, 5.799, 9.663], [-2.948, 8.672, 9.692], [-2.868, 11.571, 9.7], [-5.814, 5.782, 9.682], [0.054, 2.926, 9.682], [-0.036, 5.796, 9.693], [0.069, 8.707, 9.686], [-2.929, 2.877, 9.69], [-5.667, 5.734, 11.625], [-5.838, 8.802, 11.646], [-5.773, 11.477, 11.662], [-2.73, 2.882, 11.632], [-2.978, 5.852, 11.576], [-2.885, 8.557, 11.638], [-2.972, 11.575, 11.664], [-8.642, 5.948, 11.665], [0.007, 2.826, 11.64], [-0.034, 5.829, 11.646], [-0.089, 8.625, 11.64], [-4.4, 7.263, 11.969], [-4.308, 10.08, 11.925], [-4.362, 13.041, 11.856], [-1.447, 4.359, 11.947], [-1.482, 7.186, 11.882], [-1.456, 10.122, 11.838], [-4.284, 4.282, 11.812], [-7.145, 7.247, 11.868], [-7.314, 10.155, 11.896], [1.466, 7.26, 11.857], [-1.453, 1.42, 11.923], [-1.526, 10.215, 14.203], [-0.988, 13.145, 14.128], [-4.345, 12.944, 14.261], [-7.268, 13.447, 14.228], [1.215, 15.458, 14.255], [-3.636, 15.704, 14.228], [-6.876, 16.422, 14.375], [-4.368, 9.43, 14.308], [-4.902, 18.872, 14.277], [-0.685, 6.718, 16.803], [0.511, 9.581, 16.74], [-2.583, 10.638, 16.744], [-5.933, 11.565, 16.847], [1.227, 12.466, 16.658], [-1.516, 13.517, 16.704], [-4.872, 14.437, 16.78], [-0.893, 16.444, 16.548], [-4.144, 17.373, 16.597], [-1.639, 8.668, 19.172], [-0.674, 11.562, 19.172], [-3.89, 12.527, 19.172], [-7.105, 13.491, 19.172], [0.291, 14.456, 19.172], [-2.925, 15.421, 19.172], [-6.14, 16.385, 19.172], [-4.854, 9.633, 19.172], [-5.176, 19.279, 19.172], [-0.513, 6.739, 21.482], [0.452, 9.633, 21.482], [-2.764, 10.598, 21.482], [-5.98, 11.562, 21.482], [1.416, 12.527, 21.482], [-1.799, 13.492, 21.482], [-5.015, 14.456, 21.482], [-0.835, 16.386, 21.482], [-4.05, 17.35, 21.482]]}, "notes_on_the_results": {"warnings": ["The first layer's atoms have moved sideways against one another by 0.9 Å in rms, so that layer has turned or rearranged under the rest of the film, and the results are for that structure. In PET-MAD this placing takes 2.26 J/m² to part, against a median of 2.25 for all 16.", "By PET-MAD's energies of known phases, these two would react, by 0.26 eV an atom. This is their contact before any new phase has grown."]}, "run_times": ["search of a film's placings with PET-MAD (124 atoms): 92 s on 16 vCPUs (AMD EPYC).", "r²SCAN+rVV10 relaxation of a slab, 15 runs (36 to 124 atoms): 3,268 to 6,733 s each on 16 vCPUs (AMD EPYC, Intel Xeon).", "r²SCAN+rVV10 relaxation of a slab, 2 runs (88 atoms): 268 to 883 s each on 16 vCPUs (Intel Xeon)."]}